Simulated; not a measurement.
{"formula": "La3Sn2", "space_group": "P4/mbm", "property": "a calculation that gave no result", "of": {"calculation": "the spins' linear response", "settings": {"transition": "Curie", "functional": "r2SCAN"}}, "method": {"name": "the spins' linear response, for the crystal as relaxed in r²SCAN", "program": "dft"}, "notes": ["The remaining notes are on the crystal's structure and ground state.", "r²SCAN can give a metal moments that are too large, or that the real one lacks, and can choose the wrong order."], "caution": "The crystal's structure or ground state is in some doubt; see the notes after the results.", "structure": {"cell": {"a": 8.524, "c": 4.644}, "sites": [["La", "2a", 0, 0, 0], ["La", "4h", 0.1717, 0.6717, 0.5], ["Sn", "4g", 0.3755, 0.8755, 0]], "relaxed_in": "r²SCAN", "starting_structure": "a calculated one from the Alexandria database"}, "ground_state": {"method": "r²SCAN", "program": "dft", "energy_above_hull_meV_per_atom": 42, "magnetic_order": "ferromagnetic"}, "notes_on_the_results": {"notes": ["The calculation in r²SCAN gave no ordering temperature. In this calculation the moments die, so there is nothing to couple.", "The remaining notes are on the crystal's structure and ground state.", "In its magnetic order, a distortion strains the crystal by up to 0.4% and shifts atoms by up to 0.03 Å, which is averaged out in the structure that is given."]}, "run_times": {"this_calculation": ["r²SCAN single point (10 atoms, 54 k-points, spin-polarised, light settings): 53 s on 4 vCPUs (AMD EPYC)."]}}